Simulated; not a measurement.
{"formula": "Sr2ZrO4", "space_group": "Pbam", "property": "orbital make-up of the electronic states", "method": {"name": "r²SCAN, with Löwdin's projections of the states", "program": "our DFT code", "known_error": "In our tests on 61 crystals, our DFT code and VASP agreed within 0.05 eV on a centre and 1 point on a share nine times in ten, but another choice of orbitals often changes a share by 10 to 60% of itself, and typically moves a centre by 0.1 eV, or by 0.3 for an early metal's d and 0.7 for a metal's p."}, "notes": ["Our DFT code projects the states on free atoms' orbitals, made orthogonal by Löwdin's method, and our own script averages over energy, so counts and shares are approximate.", "A shell's centre is the mean energy of the middle 80% of its filled states, over all its element's atoms, and its marks are the means around their 10% and 90% points. Its count includes its share of the bonds, so a formally empty shell has one too.", "What a shell has below the lowest energy that is counted, as in the 2s bands of N, O and F, is left out, so its count can be short.", "Energies are from the valence-band top, and states are counted down to −12 eV. A shell may have gaps between its marks, so its centre is a mean and needn't be a level. Weight in a distant band can pull a mark far out, and the centre too.", "The shares of the highest filled and the lowest empty state are means over any states that are degenerate with them. Those within 0.3 eV can differ, since a flatter band nearby can outweigh that state.", "The rest of the states lies in shells that aren't named, such as most elements' outer s, or in no orbital, as between the atoms. Most metals' empty p shells aren't projected on, so their neighbours' counts and shares take in part of that weight.", "The empty d shell of Sr is projected on for the shares, and not for the counts.", "The d shell of Sr is wide enough to take in part of the neighbours' states, so its weight in the filled states can be too high.", "The remaining notes are on the crystal's structure and ground state.", "The gap in r²SCAN is typically 20 to 30% too narrow, by our tests."], "caution": "The crystal's structure or ground state is in some doubt; see the notes after the results.", "structure": {"cell": {"a": 6.052, "b": 10.252, "c": 3.381}, "sites": [["Sr", "4g", 0.0669, 0.3204, 0], ["Zr", "2b", 0, 0, 0.5], ["O", "4g", 0.2146, 0.0458, 0], ["O", "4h", 0.1322, 0.8139, 0.5]], "relaxed_in": "r²SCAN", "starting_structure": "a calculated one from the Open Quantum Materials Database"}, "values": {"filled_shells": {"Zr 4d": {"electrons_per_atom": 1.8, "centre_eV": -2.38, "lower_mark_eV": -3.0, "upper_mark_eV": -1.4}, "O 2p": {"electrons_per_atom": 5.2, "centre_eV": -1.38, "lower_mark_eV": -2.7, "upper_mark_eV": -0.4}}, "shares_within_0.3_eV_of_the_valence_band_top_percent": {"O 2p": 94, "Sr 4d": 2, "the rest": 3}, "shares_within_0.3_eV_of_the_conduction_band_bottom_percent": {"Zr 4d": 39, "Sr 4d": 26, "O 2p": 12, "the rest": 23}, "shares_of_the_highest_filled_state_percent": {"O 2p": 97, "Sr 4d": 1, "the rest": 2}, "shares_of_the_lowest_empty_state_percent": {"Zr 4d": 32, "Sr 4d": 29, "O 2p": 10, "the rest": 28}}, "ground_state": {"method": "r²SCAN", "program": "our DFT code", "energy_above_hull_meV_per_atom": 30, "magnetic_order": "none"}, "notes_on_the_results": {"notes": ["The remaining notes are on the crystal's structure and ground state.", "Another structure of this formula, one built by analogy in space group P4_2/ncm, lies 15 meV per atom below the crystal."]}, "run_times": {"this_property": ["Our DFT code, r²SCAN single point with density of states, 2 runs (14 atoms, 96 k-points, 864-point k-mesh for the density of states): 18 to 21 s each on 16 vCPUs (AMD EPYC).", "Of these, the runs added for the analysis of the shells (methods run: r²SCAN) used 5.6 vCPU-minutes.", "Of these, the runs added for the analysis of the band edges (methods run: r²SCAN) used 4.8 vCPU-minutes.", "A calculation may also rest on runs that weren't added for it."]}}